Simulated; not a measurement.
{"formula": "La8AsP3Se4", "space_group": "R-3m", "property": "electric field gradients and quadrupole couplings", "method": {"name": "r²SCAN+rVV10", "program": "dft", "known_error": "In our tests on 74 crystals, 83 quadrupole couplings of various elements lay typically 10% from the measured ones, and within 25% four times in five, though small ones can be far off."}, "notes": ["The gradients are for atoms at rest. Vzz is the tensor's principal value of largest size. A coupling is the size of eQVzz/h, for the isotope's tabulated quadrupole moment Q (Stone, IAEA, INDC(NDS)-0833, 2021). A site's number counts its element's sites in the structure's order."], "caution": "Some of these results are doubtful; see the notes after them.", "structure": {"cell": {"a": 8.574, "c": 21.181}, "sites": [["La", "6c", 0, 0, 0.2553], ["La", "18h", 0.1648, 0.8352, 0.5878], ["As", "3a", 0, 0, 0], ["P", "9e", 0.5, 0, 0], ["Se", "3b", 0, 0, 0.5], ["Se", "9d", 0.5, 0, 0.5]], "relaxed_in": "r²SCAN+rVV10", "starting_structure": "a calculated one from the Alexandria database"}, "values": {"sites": {"La1": {"Vzz_1e21_V_per_m2": 0.23, "asymmetry": 0.0, "isotope": "139La", "quadrupole_coupling_size_MHz": 1.12, "highest_NQR_line_MHz": 0.241}, "La2": {"Vzz_1e21_V_per_m2": 0.31, "asymmetry": 0.46, "isotope": "139La", "quadrupole_coupling_size_MHz": 1.52, "highest_NQR_line_MHz": 0.319}, "As": {"Vzz_1e21_V_per_m2": 1.07, "asymmetry": 0.0, "Vzz_axis": "along c", "isotope": "75As", "quadrupole_coupling_size_MHz": 8.05, "highest_NQR_line_MHz": 4.02}, "P": {"Vzz_1e21_V_per_m2": 0.45, "asymmetry": 0.05}, "Se1": {"Vzz_1e21_V_per_m2": -0.75, "asymmetry": 0.0}, "Se2": {"Vzz_1e21_V_per_m2": -0.87, "asymmetry": 0.43}}}, "ground_state": {"method": "r²SCAN+rVV10", "program": "dft", "energy_above_hull_meV_per_atom": 1, "magnetic_order": "none"}, "notes_on_the_results": {"notes": ["By Löwdin's projections, As's p orbital along the axis of Vzz holds 1.32 electrons, and the two across it 1.31 each on average. These counts move charge from anions to cations, so they compare only between sites with like neighbours, and to about 0.03 electron. In our tests an imbalance of under 0.2 electron followed the gradient poorly.", "At La1, La2, P, Se1 and Se2, a coarser mesh of k-points may change the gradient by up to a quarter, or by 0.04 × 10²¹ V/m² where it is small."]}, "run_times": {"this_property": ["r²SCAN+rVV10 single point with electric field gradients, 2 runs (16 atoms): 9 s (6×6×6 k-mesh) and 33 s (432 k-points) on 16 vCPUs.", "r²SCAN+rVV10 single point (16 atoms, 8×8×8 k-mesh): 61 s on 16 vCPUs (Intel Xeon).", "Together these used 27 vCPU-minutes."]}}